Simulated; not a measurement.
{"film": "amorphous Ga–Zn oxide (Ga:Zn = 1:5)", "defect": "one H in an oxygen vacancy", "method": "Plane-wave PAW DFT in VASP 6.6.1, with the potentials In_d, Ga_d_GW, Zn, O and H, at 450 eV, in a periodic amorphous cell of about 72 metal atoms, made self-consistent at the one k-point (¼, ¼, ¼). Each run begins with a rough one in PBEsol, which in a charged cell gives a BRMIX warning, as it starts from neutral atoms. Every run is a single point at a structure that r²SCAN relaxed in our DFT code, in a cell that a learned potential had quenched. A defect's structure is a minimum from a search about one site. It needn't be the lowest there, nor its charge the stable one. The cell has one defect for about 100 O, and a uniform background cancels any charge. Its O are matched to the perfect film's by the least movement, which also names any vacant site, and a distance from the defect is from the nearest of that site and its H. r²SCAN and LAK are meta-GGAs, and HSE06 is a screened hybrid. A quadrupole coupling, as NMR sees it, is C_Q = eQV_zz/h, where V_zz is the largest principal value in size of the electric field gradient at the nucleus, with the atoms at rest and no spin. η is that tensor's asymmetry, from 0 to 1, and near 1 the sign of C_Q means little. Q is 2.85783 for ²H, −25.58 for ¹⁷O, 772 for ¹¹⁵In, 107 for ⁷¹Ga and 122 for ⁶⁷Zn, in mb (Pyykkö, Mol. Phys. 116, 1328, 2018), the last good to 8%. The cores are frozen, so their polarisation is left out. The atoms described are any H, any hydroxyl's O, the nearest metal to any H on metal and, where electrons are trapped, the nearby metal or pair of metals whose spheres gain most s electrons in r²SCAN. Beside an H, those must also match the metals that hold the electrons in our DFT code. If that leaves no O or no metal, the most changed one is added, which is that within 4 Å whose 1s level the defect moves most, up or down. In, Ga and Zn count as bonded to O within 2.65, 2.35 and 2.5 Å, and to H within 2.45, 2.2 and 2.25, and H to O within 1.3.", "film's_making": "The film is modelled by 7 cubic, periodic and stoichiometric cells of 150 atoms, with no surface and no hydrogen of their own. A learned potential cooled each from a melt, at 30 K/ps from 1,900 to 700 K, at no pressure. Most compositions were cooled more slowly, but those like this one then tend to crystallise. 1 more of this film's cells was dropped for beginning to crystallise. r²SCAN relaxed the cells to zero pressure, though a cube keeps a shear stress of about 1 GPa, and aged them: it put a vacancy (neutral, and +2) or a proton at each O, or a hydride beside each metal atom, relaxed, undid that and relaxed again, and kept any form that was over 0.04 eV lower with no O–O or metal–metal bond. A wider search can still find lower ones. A sputtered or ALD film isn't made so, and its structure may differ.", "known_errors": "Against PySCF's r²SCAN with all electrons in 11 small molecules, the gradients at In, Ga and Zn were on average 10 to 12% too small with the usual potentials, and 2 to 4% with semicore ones, which free the next s and p shells. With either they were about 4% too small at O, and 3% too large at H. In four cells of amorphous InGaZnO₄, semicore potentials raised In's by 10%, Ga's by 9% and Zn's by 4%. No value here is corrected for that. In five defects' cells with the usual potentials, a cutoff of 600 eV or four k-points moved an element's in r²SCAN by under 1% on average. No larger cell was tried, and no second code has repeated a film.", "lab_check": "Against seven measured couplings of Zn, Ga and O in crystalline oxides and hydroxides, r²SCAN's median miss was 20%, which misses our bar of 15%, LAK's 20% and HSE06's 18%. r²SCAN's were 20 to 26% too small at three Ga, 43% at the one Zn, and up to 17% too large at three O. With semicore potentials, which we tried afterwards, its median miss was 18%. We found none at In or H, or in a film.", "series": "Quadrupole couplings: single H atoms in oxygen vacancies in amorphous Ga–Zn oxide (Ga:Zn = 1:5)", "cell": {"name": "cell 1, site 86", "atoms_with_no_defect": "Ga12 Zn60 O78", "side_Å": 12.43, "film's_density_g/cm³": 5.27}, "charge": "+1", "hydrogen_is": "H on metal", "metals_about_the_vacant_site_in_the_perfect_film": "Ga2Zn", "atoms_within_4_Å_of_the_defect_or_described_below,_by_their_numbers_in_this_cell,_xyz_in_Å": "the vacant site: 0.04 0.01 0.27; H 149: 0.00 0.00 0.00; Ga 8: -1.49 0.06 -0.54; Zn 54: 1.62 -0.10 -0.65; O 82: 2.48 -0.60 1.02; O 118: -2.13 1.75 -0.65; O 143: 1.63 -1.85 -1.50; O 75: -2.72 -0.95 0.38; O 97: -1.74 -1.04 -2.08; O 95: -1.25 1.78 2.30; O 127: 2.24 1.62 -1.19; Ga 0: 2.03 0.28 2.53; O 88: 0.53 -0.22 3.45; Zn 70: -0.04 -2.01 -2.59; O 119: 2.00 2.09 2.15; Zn 58: 1.76 -3.03 0.12; O 79: 1.04 -3.05 1.83; Zn 64: 0.22 3.10 2.23; Ga 3: -1.14 0.59 3.75; Zn 62: 2.40 2.90 0.34; Ga 2: -3.29 -1.05 2.06; Zn 55: -1.70 2.62 -2.47; Zn 22: -2.85 2.53 1.33; Zn 43: 0.86 -2.11 3.55", "about_this_form": ["The film doesn't go back once this defect is undone, so its changes include a lasting rearrangement."], "nuclei": [{"nucleus": "²H of atom 149", "is": "an H on metal", "neighbours_(and_how_many_O_each_metal_has)": "Ga at 1.59 Å (3 O), Zn at 1.74 Å (3 O); nearest O at 2.75 and 2.83 Å", "C_Q_MHz": {"r²SCAN": 0.093, "LAK": 0.096, "HSE06": 0.095}, "η": {"r²SCAN": 0.16, "LAK": 0.16, "HSE06": 0.17}}, {"nucleus": "¹⁷O of atom 95", "is": "the most changed O within 4 Å", "neighbours_(and_how_many_O_each_metal_has)": "Ga at 1.88 Å (4 O), Zn at 1.98 Å (4 O), Zn at 2.01 Å (5 O)", "from_the_defect_Å": 2.98, "in_the_perfect_film": "Ga at 1.86 Å (4 O), Zn at 1.93 Å (4 O), Zn at 2.10 Å (4 O), Zn at 2.19 Å (4 O)", "moved_from_there_Å": 0.35, "in_the_perfect_film_in_r²SCAN": {"C_Q_MHz": -2.2, "η": 0.61}, "C_Q_MHz": {"r²SCAN": 5.36, "LAK": 5.11, "HSE06": 5.45}, "η": {"r²SCAN": 0.3, "LAK": 0.29, "HSE06": 0.34}}, {"nucleus": "⁷¹Ga of atom 8", "is": "the nearest metal to an H on metal", "neighbours": "O at 1.81, 1.83 and 1.91 Å; H at 1.59 Å; nearest metal Zn at 2.87 Å", "from_the_defect_Å": 1.59, "in_the_perfect_film": "O at 1.80, 1.81, 1.83 and 1.87 Å; nearest metal Zn at 2.82 Å", "moved_from_there_Å": 0.09, "in_the_perfect_film_in_r²SCAN": {"C_Q_MHz": 15.9, "η": 0.22}, "C_Q_MHz": {"r²SCAN": 19.1, "LAK": 19.2, "HSE06": 19.7}, "η": {"r²SCAN": 0.29, "LAK": 0.29, "HSE06": 0.3}}], "other_atoms_within_4_Å": {"columns": "the atom (and its neighbours), its distance from the defect in Å, C_Q in MHz in the perfect film in r²SCAN, the same here in r²SCAN, LAK and HSE06, and η here in r²SCAN", "rows": ["Zn 54 (3 O and 1 H, was 4 O) 1.74 -13.0 22.9 22.9 23.4 0.84", "O 82 (GaZn2, was Zn4) 2.62 -1.66 4.52 4.23 4.72 0.74", "O 118 (GaZn3) 2.83 3.45 2.81 2.60 2.93 0.76", "O 143 (Zn4) 2.88 1.90 1.34 1.34 1.32 0.45", "O 75 (Ga2Zn) 2.90 5.12 4.99 4.58 5.22 0.61", "O 97 (GaZn3) 2.91 2.19 2.07 1.95 2.15 0.42", "O 127 (Zn4) 3.01 -2.76 -1.63 -1.54 -1.67 0.04", "Ga 0 (4 O) 3.03 11.6 -12.2 -12.3 -12.7 0.95", "O 88 (Ga2Zn) 3.23 5.49 6.18 5.76 6.38 0.59", "Zn 70 (4 O) 3.28 27.5 -9.4 -9.5 -9.5 0.93", "O 119 (GaZn3) 3.42 -2.02 2.77 2.58 2.88 0.75", "Zn 58 (4 O) 3.49 -24.1 -27.2 -27.5 -28.3 0.39", "O 79 (GaZn2) 3.58 3.86 4.52 4.03 4.76 0.46", "Zn 64 (4 O) 3.67 37.9 32.7 33.3 33.0 0.14", "Ga 3 (4 O) 3.72 22.2 18.0 18.1 18.5 0.32", "Zn 62 (4 O) 3.73 21.4 -17.4 -17.6 -18.3 0.47", "Ga 2 (4 O) 3.93 -20.4 17.5 17.4 18.1 0.79", "Zn 55 (4 O) 3.98 15.3 25.2 25.6 25.9 0.36", "Zn 22 (5 O, was 4 O) 3.98 20.6 -11.5 -11.9 -11.9 0.47", "Zn 43 (4 O) 3.99 13.4 16.3 16.6 16.6 0.87"]}, "run_times": ["r²SCAN ground state, with core levels and field gradients, in VASP, 2 runs (150 atoms): 291 to 414 s each on 16 vCPUs (Intel Xeon).", "LAK ground state, with core levels and field gradients, in VASP (150 atoms): 503 s on 16 vCPUs (Intel Xeon).", "HSE06 ground state, with core levels and field gradients, in VASP (150 atoms): 2,525 s on 16 vCPUs (AMD EPYC)."]}